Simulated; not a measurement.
{"series": "Interstitial He at the 90° Shockley partial (single period) in diamond-cubic elements", "what_changes": "the host", "about": "These values are gathered from the members' own records, and the series may have further members that aren't given here. A pair of members is compared in the methods that have both. The methods disagree on it if two put it in opposite orders, each by more than any stated margin, and it's otherwise too close to tell if one is within that margin. Signs are counted likewise. A percentage is null where the mean size is within the margin. Agreement between methods doesn't show that they're right.", "quantities": [{"quantity": "the binding energy at the best place found, with the Fermi level at mid-gap unless a note says otherwise, in eV (positive for attraction)", "methods_and_checks": ["Plane-wave PAW DFT, on periodic arrays of dislocations 1 to 4 nm apart. r²SCAN relaxed the structures, and the other methods are single points. This kind of calculation missed its small check against measurements. In Si, r²SCAN binds neutral O 44% and neutral B 90% more strongly than measured, and neutral Au 53% more weakly, though measurements average over sites. A weaker check of sites, mostly against images of nitride alloys, passed with 9 of 10: in eight cases in GaN, AlN and diamond (four from one experiment) r²SCAN puts the solute on the observed side of the core, as its size alone would, and in GaN it picks the dislocation that gathers more Al, but not the one that gathers more Mg. Binding energies in other hosts, and the charge levels, are unchecked."], "members": [{"member": "Si", "note": "Its record lists doubts.", "r²SCAN": 0.39, "HSE06": 0.38, "dielectric-dependent r²SCAN hybrid": 0.39}, {"member": "Ge", "note": "Its record lists doubts.", "r²SCAN": 0.32, "HSE06": 0.32, "dielectric-dependent r²SCAN hybrid": 0.32}], "agreement": {"margin": 0.03, "all methods": {"on_each_member's_sign": {"agree": 2, "disagree": 0}, "on_each_pair's_order": {"agree": 1, "disagree": 0}}, "HSE06 against r²SCAN": {"on_each_member's_sign": {"agree": 2, "disagree": 0}, "on_each_pair's_order": {"agree": 1, "disagree": 0}, "mean_difference": -0.005, "mean_absolute_difference_as_percent_of_the_mean_size": 1.4, "mean_absolute_difference_in_changes_between_members_as_percent_of_their_mean_size": 14.3}, "dielectric-dependent r²SCAN hybrid against r²SCAN": {"on_each_member's_sign": {"agree": 2, "disagree": 0}, "on_each_pair's_order": {"agree": 1, "disagree": 0}, "mean_difference": 0.0, "mean_absolute_difference_as_percent_of_the_mean_size": 0.0, "mean_absolute_difference_in_changes_between_members_as_percent_of_their_mean_size": 0.0}}}]}